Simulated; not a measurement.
{"formula": "Hg5Sb2Br5", "space_group": "P-1", "property": "relaxed structure and formation energy", "method": {"name": "r²SCAN+rVV10", "program": "our DFT code"}, "notes": ["The values with spin–orbit coupling rest on a further run, with no atom moved. All the others leave it out. In our tests on six compounds, our DFT code and VASP differed by 0.01 eV per atom on average in the coupling's effect on the formation energy.", "The hull is built from a list of measured and predicted phases of these elements, in the same method. Most of those were relaxed by a learned potential and then loosely by DFT, which in a few left the potential's cell as it was.", "The states at the Fermi level are averaged over about 0.1 eV.", "A label such as Hg1 counts that element's sites, in the structure's order.", "Our list of phases has no other structure of this formula, so none was compared."], "caution": "Some of these results are doubtful; see the notes after them.", "structure": {"cell": {"a": 6.325, "b": 6.709, "c": 9.588, "alpha": 66.56, "beta": 79.65, "gamma": 76.77}, "sites": [["Hg", "1a", 0, 0, 0], ["Hg", "2i", 0.0447, 0.4736, 0.3595], ["Hg", "2i", 0.3841, 0.929, 0.3181], ["Sb", "2i", 0.1149, 0.2597, 0.1314], ["Br", "1h", 0.5, 0.5, 0.5], ["Br", "2i", 0.2257, 0.9683, 0.6365], ["Br", "2i", 0.4501, 0.3284, -0.0864]], "relaxed_in": "r²SCAN+rVV10", "before_relaxation": {"source": "a calculated one from the Alexandria database", "space_group": "P-1", "cell": {"a": 6.944, "b": 7.534, "c": 9.915, "alpha": 69.31, "beta": 84.94, "gamma": 72.47}, "sites": [["Hg", "1a", 0, 0, 0], ["Hg", "2i", 0.0017, 0.4096, 0.3983], ["Hg", "2i", 0.3287, 0.9023, 0.35], ["Sb", "2i", 0.0197, 0.2207, 0.1832], ["Br", "1h", 0.5, 0.5, 0.5], ["Br", "2i", 0.2662, 0.9848, 0.6494], ["Br", "2i", 0.2967, 0.3825, 0.015]]}}, "values": {"formation_energy_eV_per_atom": -0.31, "energy_above_hull_meV_per_atom": 112, "cohesive_energy_eV_per_atom": 1.7, "band_gap_eV": 0.0, "states_at_fermi_level_per_eV_per_atom": 0.12, "unenhanced_sommerfeld_coefficient_mJ_per_K2_per_mol_of_atoms": 0.28, "density_g_per_cm3": 7.56, "volume_Å3_per_atom": 30.13, "magnetic_order": "none", "formation_energy_with_spin_orbit_eV_per_atom": -0.295, "band_gap_with_spin_orbit_eV": 0.0, "states_at_fermi_level_with_spin_orbit_per_eV_per_atom": 0.12, "dimensions_of_bonding": 3, "is_polar": false, "nearest_neighbours_Å": {"Sb–Br": 2.68, "Hg–Sb": 2.69, "Hg–Br": 2.71, "Hg–Hg": 2.8}, "neighbours": {"Hg1": "2 Sb at 2.79 Å (180° apart)", "Hg2": "1 Hg at 2.80 Å and 1 Sb at 2.98 Å (Hg–Hg–Sb 160°)", "Hg3": "1 Sb at 2.69 Å and 4 Br at 2.71 to 3.23 Å [HgBr₄, all to one side, with angles of 75 to 155°; 2 more Br at 3.74 to 3.75 Å]", "Sb": "2 Br at 2.68 and 3.00 Å and 3 Hg (1 at 2.69, 1 at 2.79 and 1 at 2.98 Å)", "Br1": "2 Hg at 2.71 Å (180° apart)", "Br2": "2 Hg at 2.86 and 3.13 Å and 1 Sb at 3.00 Å", "Br3": "1 Sb at 2.68 Å and 1 Hg at 3.23 Å (Sb–Br–Hg 126°)"}, "shortest_distances_of_other_pairs_Å": {"Sb–Sb": 3.4}, "lowest_mixture_of_other_formulas": [{"formula": "Hg6Sb5Br7", "space_group": "Pa-3", "share_of_atoms": 0.6, "formation_energy_eV_per_atom": -0.402, "structure_is_from": "the Materials Project"}, {"formula": "HgBr", "space_group": "I4/mmm", "share_of_atoms": 0.367, "formation_energy_eV_per_atom": -0.492, "structure_is_from": "the Materials Project"}, {"formula": "Hg", "share_of_atoms": 0.033}], "energy_above_that_mixture_meV_per_atom": 112}, "notes_on_the_results": {"notes": ["DFT reaches this structure both by itself and after a learned potential has taken the relaxation's first steps. No distortion of lower symmetry was looked for, except any that an order of spins or orbitals brings, so the crystal may be unstable against one.", "The crystal's relaxation moved far from the starting structure.", "Through its 4 Br, Hg3 shares an edge with 1 Hg, and a corner with 1 Hg (Hg–Br–Hg 180°). That count leaves out Sb.", "The formation energy is relative to solid Hg, rhombohedral Sb and solid Br₂.", "No lower state came from starting with parallel spins."], "on_the_method": {"known_error": "On compounds with a large volume per atom in our tests, it missed measured formation enthalpies by 0.06 eV per atom and volumes by 1.7% on average. Its competing phases and elements may have used any of our builds. Put on one zero, their energies agreed within 0.13 meV per atom in nine of ten, but about one magnetic run in fifty ended in another state."}}, "run_times": {"relaxation_and_ground_state": ["The learned potential PET-MAD, first guess at the structure, which DFT may not use (12 atoms): 14 s on 4 vCPUs (AMD EPYC).", "Our DFT code, r²SCAN+rVV10 single point, 6 runs (12 atoms): from 5 s (24 k-points, spin-polarised) to 27 s (120 k-points, spin-polarised, light settings) on 16 vCPUs, summing to 82 s.", "Our DFT code, r²SCAN+rVV10 relaxation, 4 runs (12 atoms): from 9 s (48 k-points, 2 steps) to 69 s (100 k-points, 18 steps) on 16 vCPUs, summing to 2.4 min.", "Our DFT code, r²SCAN+rVV10 single point with band energies (12 atoms, 140 k-points, bands at 358 k-points): 33 s on 16 vCPUs (Intel Xeon).", "Our DFT code, r²SCAN+rVV10 single point with density of states (12 atoms, 60 k-points, 480-point k-mesh for the density of states): 23 s on 16 vCPUs (Intel Xeon).", "Our DFT code, r²SCAN+rVV10+SOC single point with density of states (12 atoms, 60 k-points, 480-point k-mesh for the density of states): 2.0 min on 16 vCPUs (Intel Xeon).", "Together these used 1.8 vCPU-hours."]}}